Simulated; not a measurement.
{"formula": "C5H3N3O5", "space_group": "Pna2_1", "property": "band gap", "method": {"name": "HSE06, without phonons or spin–orbit coupling, but for the values that name the coupling", "program": "dft", "known_error": ""}, "notes": ["HSE06's band edges were sought on its k-mesh, at points where the ground state's bands lie at or near their edges, and where its own levels pointed to a narrower gap. So a place that symmetry doesn't fix is usually taken from those bands, and is only rough.", "Coordinates of k are in the reciprocal axes of the conventional cell."], "values": {"band_gap_eV": 3.24, "gap_type": "indirect", "valence_top_at": "zone-boundary point k = (0.5, 0.5, 0)", "conduction_bottom_at": "near k = (0.06, 0.04, 0.46)", "least_direct_gap_eV": 3.52, "least_direct_gap_at": "near k = (0.04, 0.09, 0.16)", "band_gap_with_spin_orbit_eV": 3.24}, "structure": {"cell": {"a": 12.254, "b": 9.68, "c": 5.326}, "sites": [["C", "4a", 0.029, 0.2283, 0], ["C", "4a", 0.0998, 0.3384, 0.014], ["C", "4a", 0.1191, 0.1423, 0.6257], ["C", "4a", 0.1845, 0.3528, 0.841], ["C", "4a", 0.1945, 0.2567, 0.6531], ["H", "4a", 0.0121, 0.9448, 0.3176], ["H", "4a", 0.0374, 0.7874, 0.6317], ["H", "4a", 0.2413, 0.4386, 0.8536], ["O", "4a", 0.0131, 0.4082, 0.3709], ["O", "4a", 0.116, 0.054, 0.4602], ["O", "4a", 0.1534, 0.5261, 0.2461], ["O", "4a", 0.1478, 0.8624, 0.0189], ["O", "4a", 0.2178, 0.7043, 0.7817], ["N", "4a", 0.0416, 0.1367, 0.818], ["N", "4a", 0.0877, 0.4314, 0.2224], ["N", "4a", 0.2178, 0.7747, 0.9728]], "relaxed_in": "r²SCAN+rVV10", "starting_structure": "a measured one from the Crystallography Open Database"}, "ground_state": {"method": "r²SCAN+rVV10", "program": "dft", "energy_above_hull_meV_per_atom": 563, "band_gap_eV": 2.43, "magnetic_order": "none"}, "notes_on_the_results": {"notes": ["Spin–orbit coupling doesn't change the gap in r²SCAN on this structure, and so is taken not to change HSE06's.", "The remaining notes are on the crystal's structure and ground state.", "Its volume ends 7% smaller and its cell's c ends 7% shorter than in the measured structure from which it began. The calculation leaves out thermal and zero-point expansion."]}, "run_times": {"this_property": ["HSE06 single point with band energies (64 atoms, 20 k-points, bands at 8 k-points): 2.2 min on 32 vCPUs (Intel Xeon).", "r²SCAN single point (64 atoms, 16 k-points): 18 s on 4 vCPUs (AMD EPYC 9R45).", "r²SCAN single point (64 atoms, 60 k-points): 31 s on 16 vCPUs (AMD EPYC).", "r²SCAN single point with band energies, 2 runs (64 atoms, 16 k-points): 39 s (bands at 38 k-points) and 54 s (bands at 44 k-points) on 16 vCPUs (Intel Xeon).", "r²SCAN single point with band energies (64 atoms, 16 k-points, bands at 23 k-points): 3 s on one H100 GPU.", "r²SCAN+SOC single point with band energies (64 atoms, 16 k-points, with a search for the band edges over many further k-points): 3.9 min on 16 vCPUs (Intel Xeon).", "Together these used 2.8 vCPU-hours and 3 s of an H100.", "Of these, the runs added for a study of the band edges with spin–orbit coupling (methods run: r²SCAN, r²SCAN+SOC) used 97 vCPU-minutes and 3 s of an H100.", "A calculation may also rest on runs that weren't added for it."]}}